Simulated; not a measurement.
{"formula": "Zn4SeS3", "space_group": "P-43m", "property": "vacancy", "of": {"defect": "Zn vacancy", "charge": 0}, "method": {"name": "r²SCAN supercell, relaxed in a fixed cell", "program": "dft", "known_error": "In 25 pure metals the vacancy's energy was 0.3 eV from the measured one on average and up to 1.1 eV off, and five vacancies other than O's in compounds with a gap were 0.2 to 1.1 eV too low; no alloy or metallic compound was checked, and of magnetic compounds only two oxides, whose O vacancies were 0.3 and 0.9 eV too high."}, "notes": ["It is in a supercell of 64 atoms that repeats every 10.9 Å.", "In the compound the chemical potential of Zn is at most its element's, and wherever it is lower, the vacancy costs less by as much.", "A hybrid might put the form with bonded anions lowest, since a functional without exact exchange favours holes that are spread out. HSE with 34.5% exact exchange and spin–orbit coupling puts the Te–Te pair of CdTe's Cd vacancy 0.52 eV under the tetrahedral form (Kavanagh et al., arXiv:2103.00984).", "Only the neutral defect was calculated, though in a crystal with a gap a charged one may cost less.", "The remaining notes are on the crystal's structure and ground state.", "The gap in r²SCAN is typically 20 to 30% too narrow, by our tests."], "caution": "Some of these results are doubtful; see the notes after them.", "structure": {"cell": {"a": 5.459}, "sites": [["Zn", "4e", 0.2563, 0.2563, 0.2563], ["Se", "1a", 0, 0, 0], ["S", "3c", 0, 0.5, 0.5]], "relaxed_in": "r²SCAN", "starting_structure": "an ordered model of a disordered alloy, made by putting other elements into a structure from the Materials Project or the Crystallography Open Database and relaxing it with the learned potential PET-OMat"}, "values": {"formation_energy_with_its_atom_put_in_its_element_eV": 4.31, "the_same_with_no_atom_moved_eV": 4.48, "element_as": "hcp Zn (space group P6_3/mmc)", "change_of_net_moment_muB": null}, "ground_state": {"method": "r²SCAN", "program": "dft", "energy_above_hull_meV_per_atom": 8, "magnetic_order": "none"}, "notes_on_the_results": {"notes": ["The energy with no atom moved is rough, since it adds the gain by relaxing as found on the relaxation's coarser k-points.", "Relaxing moves the nearest atoms: 3 S by 0.03 Å inwards; 1 Se by 0.17 Å inwards.", "It has a moment of 1.26 μB. This cell's electrons don't divide between the spins in whole numbers, as a lone defect's would, so its moment is unsure. The crystal's gap in r²SCAN is 2.40 eV, and the vacancy leaves 2.0 empty states about 0.1 eV above the valence band.", "The final run's finer k-points raised the vacancy's energy by 0.11 eV, which is included. A learned potential (PET-OMat) gave DFT its first guess, and found no other low minimum by pushing the atoms around this vacancy. Two further starting structures for DFT had a new bond between two of the vacancy's anions. Those gave no clearly lower form. Also relaxed: the same site from a starting structure with bonded anions, 0.21 eV higher (its largest move is Se's 0.84 Å and its shortest new contact is S–Se at 2.29 Å); the same site from a starting structure with bonded anions, 0.52 eV higher (its largest move is S's 0.88 Å and its shortest new contact is S–S at 2.13 Å)."]}, "run_times": {"this_property": ["The learned potential PET-OMat, relaxations of a supercell with a vacancy (63 atoms, 1 defect position): 22 s on 16 vCPUs (Intel Xeon).", "r²SCAN relaxation in a fixed cell, 5 runs (4 k-points): from 15 s (63 atoms, 4 steps) to 40 s (63 atoms, spin-polarised, 4 steps) on 16 vCPUs (AMD EPYC), summing to 2.2 min.", "r²SCAN single point, 8 runs (63 atoms, spin-polarised): from 18 s (4 k-points) to 82 s (3×3×3 k-mesh) on 16 vCPUs (AMD EPYC), summing to 4.3 min.", "r²SCAN single point, 2 runs (8 atoms): 10 s (6×6×6 k-mesh) and 11 s (32 k-points) on 4 vCPUs.", "Together these used 1.9 vCPU-hours.", "Its runs, timed or not, include those on the perfect crystal, but not any shared ones behind its element's energy."]}}